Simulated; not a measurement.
{"series": "Ir(C2H4)2(Cp)* → Ir(C2H4)2* + (Cp)* (Cp is cyclopentadienyl, C5H5) on Ir(211)", "what_changes": "the layer that covers the face", "about": "These values are gathered from the members' own records, and the series may have further members that aren't given here. A pair of members is compared in the methods that have both. The methods disagree on it if two put it in opposite orders, each by more than any stated margin, and it's otherwise too close to tell if one is within that margin. Signs are counted likewise. A percentage is null where the mean size is within the margin. Agreement between methods doesn't show that they're right.", "quantities": [{"quantity": "the top above the free molecule, in eV", "methods_and_checks": ["Plane-wave PAW DFT. rev-vdW-DF2 made the structures and vibrations, from starts that learned potentials proposed, and r²SCAN+rVV10, optB88-vdW and RPBE are single points on those structures. optB88-vdW is close kin to rev-vdW-DF2, so their agreement shows little. RPBE has no dispersion, so it binds large fragments too weakly, to the slab and to each other. A star marks what is adsorbed. Energies are electronic, with no zero-point energy unless they say so. PET-MAD ran with D3 dispersion. A covered cell keeps its whole layer, and no barrier to getting through that is counted. Against 15 barriers of small molecules on Ru, Rh, Ir and NiAl, derived from measurements (three are those of functionals that match molecular beams, one of them RPBE), the mean absolute error was 0.41 eV (46% of the mean size) in rev-vdW-DF2, 0.50 (55%) in r²SCAN+rVV10, 0.35 (39%) in optB88-vdW and 0.16 (18%) in RPBE. On average rev-vdW-DF2 put the 7 from the gas 0.56 eV (77%) too low, the 5 splittings on the surface 0.29 eV (31%) too low and the 3 recombinations 0.28 eV (22%) too high. In rev-vdW-DF2, 29 differences between them of over 0.2 eV (0.87 on average) were 58% off, and 86% had the right sign. So rev-vdW-DF2 missed our pass mark (0.2 eV and 25%, with differences under 50% off and 85% right in sign). RPBE met it. Trends between faces are barely tested. No measured case had a halogen, a precursor or a large ligand, or was on Mo or a silicide. That check is of clean faces. Among spectators only two values were checked, water's binding among O on Ru and CO's barrier to burning among O on Rh (with 0.44 of a layer, against the measured 0.5), and the mean absolute error was 0.18 eV (20% of the mean size) in rev-vdW-DF2, 0.33 (37%) in r²SCAN+rVV10, 0.18 (21%) in optB88-vdW and 0.27 (30%) in RPBE. These are too few for a pass."], "members": [{"member": "none", "rev-vdW-DF2": -4.9, "r²SCAN+rVV10": -5.62, "optB88-vdW": -4.7, "RPBE": -2.33}, {"member": "(Cp)*, 3 in the cell, or 1.6 a nm² (Cp is cyclopentadienyl, C5H5)", "note": "Its own record lists doubts.", "rev-vdW-DF2": -2.67, "r²SCAN+rVV10": -3.34, "optB88-vdW": -2.46, "RPBE": 0.71}, {"member": "H*, 10 in the cell, or 5.5 a nm²", "note": "Its own record lists doubts.", "r²SCAN+rVV10": -2.38, "optB88-vdW": -1.56, "RPBE": 1.35}, {"member": "CO*, 14 in the cell, or 7.7 a nm²", "note": "The reactants are still whole on both sides of this saddle, so it only changes how they're bound. Its own record lists doubts.", "rev-vdW-DF2": 0.62, "r²SCAN+rVV10": -0.06, "optB88-vdW": 0.93, "RPBE": 5.67}, {"member": "NH*, 14 in the cell, or 7.7 a nm²", "note": "Its own record lists doubts.", "rev-vdW-DF2": -0.85, "r²SCAN+rVV10": -1.59, "optB88-vdW": -0.64, "RPBE": 2.83}]}]}